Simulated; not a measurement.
{"molecule": "ZrMe(OMe)", "what": "The cross section and rate for the ionisation of methoxo(methyl)zirconium by electrons, with its polarisability, in the gas", "formula": "C2H6OZr", "ligands": {"Me": "methyl", "OMe": "methoxo"}, "about": "Each species is calculated as one molecule in vacuum, in its lowest form found. Molecules are chosen to fill series, and some have never been made.", "series": ["The ions of MMe(OMe), in the gas", "The ions of Zr(OMe)X, in the gas", "The ions of ZrMeX, in the gas", "The ions of Zr(MeCp)ₙMe(OMe), in the gas", "The ions of ZrMe₂₋ₙ(OMe)ₙ, in the gas"], "method": {"structure": "The lowest form found of the neutral, a triplet, from starts that the learned potential OrbMol-v2 proposed. It was relaxed in ωB97X-D3(BJ), in PySCF.", "cross_section": "The binary-encounter-Bethe (BEB) model of Kim and Rudd (Phys. Rev. A 50, 3954), a formula with no fitted constant, on the binding and kinetic energies of Hartree–Fock orbitals from PySCF 2.15.1. Those are in def2-TZVP. The level with the largest share (100%) of the orbital that ωB97X-D3(BJ)'s ion lacks is moved to ωB97M-V's vertical ionisation energy, as is any that lies above that, and the others keep Hartree–Fock's energies, which are often too deep. The rates depend strongly on those levels, so they're rougher than the peak. It's the total over all the ions that a collision gives, but leaves out excitation followed by autoionisation. Orbitals of like energies are listed together. Atoms beyond Ne have that basis uncontracted, and SBKJC core potentials, after Huo and Kim (Chem. Phys. Lett. 319, 576). Ionisation from those cores is left out.", "on_G₀W₀'s_levels": "The same sum, on ωB97X-D3(BJ)'s orbitals in that basis, with their binding energies from PySCF's G₀W₀ (density-fitted, by analytic continuation), and with no level moved. Each estimates a band of the photoelectron spectrum, without spin–orbit coupling, though beyond about 20 eV a real band often breaks up into satellites. Levels that DFT puts deeper than 40 eV only keep DFT's energies, and are marked so. A level's make-up is Löwdin's, in the free atoms' orbitals. Each spin has levels of its own, which only roughly stand for the ion's multiplets.", "dipole_and_polarisability": "ωB97M-V without its VV10 term, in PySCF, with all electrons in x2c-TZVPPall and diffuse functions. The polarisability is the electronic part alone, from the dipole in small static fields."}, "checks_against_measurements": ["On 1 measured peak cross section of a transition metal's compound, BEB on Hartree–Fock's levels is off by 0.30 Å² (2.0%), but that is too few to judge. BEB on G₀W₀'s levels is off by 9.7%.", "The rates, and the cross sections away from the peak, aren't checked.", "On 23 measured first photoelectron bands of transition metals' compounds (mostly closed shells), G₀W₀ is off by a mean of 0.25 eV (2.6%) and at most 0.7 eV, which passes the limit of 5% that was set beforehand. Their deeper levels aren't checked.", "On 16 measured polarisabilities (of hydrides, halides, three metallocenes and OsO4), ωB97M-V is off by a mean of 0.31 Å³ (3.6%), which passes the limit of 6% that was set beforehand, as do its trends. It had no case like this one, so this counts as unchecked."], "doubts": ["Some of these results are doubtful; see the notes after them."], "vertical_ionisation_energy_eV": {"ωB97M-V": 6.14, "PBE0-D3(BJ)": 6.23, "r²SCAN-D4": 6.22, "B2GP-PLYP-D3(BJ)": 6.16, "CCSD(T)": 6.2}, "Hartree–Fock_orbitals_[binding_eV,kinetic_eV,electrons]": [[6.6, 15.5, 1], [8.0, 36.6, 1, "moved to the ionisation energy"], [10.1, 31.8, 2], [12.2, 49.5, 4], [14.1, 24.7, 4], [16.6, 49.4, 2], [16.8, 33.9, 2], [16.8, 38.0, 2], [24.1, 33.7, 2], [24.6, 43.1, 2], [35.0, 69.2, 2], [39.3, 41.6, 2], [41.3, 41.3, 3], [41.9, 41.9, 1], [67.2, 27.7, 1], [68.6, 27.5, 1], [305.3, 436.0, 4], [558.8, 794.4, 2]], "BEB_cross_section_Å²": {"8 eV": 0.751, "10 eV": 1.61, "12 eV": 2.54, "15 eV": 4.11, "20 eV": 6.8, "30 eV": 10.3, "50 eV": 12.9, "70 eV": 13.3, "100 eV": 12.8, "200 eV": 10.0, "500 eV": 5.85, "1000 eV": 3.54}, "its_peak": {"eV": 68, "Å²": 13.3}, "BEB_rate_coefficient_for_Maxwellian_electrons_m³_per_s": {"kT = 2 eV": {"value": 1.9e-15, "with_the_methods'_highest_and_lowest_ionisation_energies": [1.8e-15, 1.9e-15]}, "kT = 3 eV": {"value": 8e-15, "with_the_methods'_highest_and_lowest_ionisation_energies": [7.8e-15, 8e-15]}, "kT = 5 eV": {"value": 3.2e-14, "with_the_methods'_highest_and_lowest_ionisation_energies": [3.1e-14, 3.2e-14]}, "kT = 10 eV": {"value": 1.2e-13, "with_the_methods'_highest_and_lowest_ionisation_energies": [1.2e-13, 1.2e-13]}}, "on_G₀W₀'s_levels": {"G₀W₀_levels_[binding_eV,kinetic_eV,electrons,make-up]": [[6.3, 35.9, 1, "92% Zr 4d"], [6.4, 17.9, 1, "60% Zr 5s, 34% Zr 4d"], [9.2, 33.3, 2, "69% C 2p"], [10.9, 51.5, 4, "62% O 2p"], [13.3, 25.3, 4, "57% C 2p, 38% H 1s"], [15.3, 46.6, 2, "44% O 2p, 32% C 2p"], [15.5, 32.8, 2, "48% C 2p, 24% H 1s"], [15.5, 41.2, 2, "38% C 2p, 34% O 2p"], [21.1, 34.3, 2, "50% C 2s, 41% H 1s"], [22.0, 45.3, 2, "36% C 2s, 32% H 1s"], [29.9, 70.5, 2, "60% O 2s"], [35.4, 41.2, 2, "99% Zr 4p"], [36.6, 40.9, 4, "95% Zr 4p"], [59.8, 27.8, 2, "98% Zr 4s", "DFT's"], [279.4, 435.5, 4, "99% C 1s", "DFT's"], [522.6, 793.8, 2, "100% O 1s", "DFT's"]], "BEB_cross_section_Å²": {"8 eV": 0.75, "10 eV": 1.71, "12 eV": 2.86, "15 eV": 4.73, "20 eV": 7.83, "30 eV": 11.7, "50 eV": 14.5, "70 eV": 14.9, "100 eV": 14.2, "200 eV": 11.1, "500 eV": 6.44, "1000 eV": 3.89}, "its_peak": {"eV": 67, "Å²": 14.9}, "BEB_rate_coefficient_for_Maxwellian_electrons_m³_per_s": {"kT = 2 eV": 2e-15, "kT = 3 eV": 8.8e-15, "kT = 5 eV": 3.6e-14, "kT = 10 eV": 1.3e-13}, "agreement": "Its first level, at 6.34 eV, is 3% above ωB97M-V's vertical ionisation energy. Its peak is 12% above that on Hartree–Fock's levels, and its rate at kT = 3 eV is 10% above theirs."}, "in_ωB97M-V": {"dipole_moment_D": 1.01, "mean_polarisability_Å³": 17.6}, "atoms_in_ωB97X-D3(BJ)_Å": "Zr 0.000 0.000 0.000; C 1.519 0.193 -1.631; H 1.704 1.208 -1.996; H 2.485 -0.211 -1.289; H 1.212 -0.414 -2.497; C -1.478 2.716 1.076; O -0.992 1.434 0.793; H -1.926 3.164 0.183; H -2.242 2.661 1.859; H -0.669 3.366 1.424", "notes_on_the_results": {"doubts": ["The methods disagree on the spin of ZrMe(OMe): the singlet is lower in ωB97M-V, by up to 0.04 eV. The relaxed ZrMe(OMe) is taken as the triplet in every method."]}, "run_times": ["ωB97X-D3(BJ) relaxations of a neutral species, with its vibrations, and its single points in four functionals and with spin–orbit coupling, and its ions at that structure, its Hartree–Fock orbitals and its dipole in small fields, in PySCF (10 atoms): 1,457 s on 4 vCPUs (AMD EPYC).", "ωB97X-D3(BJ) single points of a neutral and its cation, with the neutral's Hartree–Fock orbitals and G0W0 levels, in PySCF (10 atoms): 55 s on 4 vCPUs (Intel Xeon)."]}